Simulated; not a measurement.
{"formula": "K3Na(SO4)2", "space_group": "P-3m1", "property": "lattice thermal conductivity", "of": {"temperature_K": 300}, "method": {"name": "the phonons' Boltzmann equation with three-phonon, four-phonon and isotope scattering, and wave-like tunnelling between branches, on forces from r²SCAN", "program": "The DFT code, phono3py 4.13 and FourPhonon 1.3, with our own scripts for the force constants", "known_error": "In our tests near 300 K, some in PBEsol, crystals that were too anharmonic for this method or had imaginary modes came out at 0.3 to 4 times the measured value."}, "notes": ["An element's sites are numbered in the order in which the structure lists them.", "Wavevectors q are in the reciprocal axes of the conventional cell.", "The remaining notes are on the crystal's structure and ground state.", "The gap in r²SCAN is typically 20 to 30% too narrow, by our tests."], "caution": "Some of these results are doubtful; see the notes after them.", "values": {"conductivity_W_per_m_K": null}, "structure": {"cell": {"a": 5.661, "c": 7.289}, "sites": [["K", "1a", 0, 0, 0], ["K", "2d", "1/3", "2/3", 0.3257], ["Na", "1b", 0, 0, 0.5], ["S", "2d", "1/3", "2/3", 0.7682], ["O", "2d", "1/3", "2/3", 0.9689], ["O", "6i", 0.191, 0.809, 0.6961]], "relaxed_in": "r²SCAN", "starting_structure": "a measured one from the Crystallography Open Database"}, "ground_state": {"method": "r²SCAN", "program": "dft", "energy_above_hull_meV_per_atom": 0, "magnetic_order": "none"}, "notes_on_the_results": {"notes": ["The conductivity isn't settled, since the calculation gives its phonons a mean width of 28.0% of their frequencies, counting none as over 100%, which is too wide for the method, whose limit is 8%. That width may be the method's error, since the crystal has stiff bonds, with phonons up to 1243 cm⁻¹, and where such bonds swing, as in a molecular ion, this method can overstate four-phonon scattering. Without four-phonon scattering, whose calculated rates are unsure once they are so high, the mean width would be 5.3%. The fitted force constants give no imaginary phonon.", "The solution itself came to 0.66 W/(m K), as a mean over directions. That and the figures below may be far off, and count as no values. In our tests, crystals that were too anharmonic mostly came out at 0.4 to 0.9 times their measured conductivities, but CuI at 4 times. The force constants were fitted to the forces in 86 randomly displaced supercells, with Born charges found by perturbation theory with r²SCAN.", "By direction, the solution came to 0.63 W/(m K) in the plane of a and b, and 0.72 along c.", "The heat capacity is 2.06 MJ/(m³ K). In displacements as large as classical thermal motion's, the cubic forces are 14% of the harmonic ones. The strongest bonds set that figure, which says little of a loosely held atom. Over all the modes, most of which carry little heat, the phonons' widths are on average 28.0% of their frequencies, and would be 5.3% without four-phonon scattering. Four-phonon collisions make 59% of the scattering of those that carry the heat.", "Half of the heat is carried by phonons below 73 cm⁻¹, and nine tenths below 221, in a spectrum that reaches 1243 and whose widest gap runs from 621 to 984. Half is carried by free paths of over 0.69 nm, in modes that hold 2.3% of the heat capacity. Half is carried by phonons that are faster than 2.3 km/s, and half by those that live longer than 0.43 ps. These medians follow whichever modes still carry the heat, so more scattering can raise them.", "By frequency, in steps of 50 cm⁻¹ from zero, the shares of the heat are 39, 24, 13, 10, 7, 0, 0, 0 and 1%, with 4% above 450. By branch, counted from the lowest at each wavevector, the first 6 carry 13, 20, 13, 5, 8 and 4%, and the other 36 together 37%.", "These are the 8 modes with the largest shares of the heat on this mesh of 567 wavevectors, each with its number of equivalent wavevectors, its frequency, speed and lifetime, and their joint share: branch 3 at q = (1/9, 0, 0), ×6, 38 cm⁻¹, 4.8 km/s, 1.6 ps, 7.7%; branch 1 at q = (1/9, 0, 0), ×6, 20 cm⁻¹, 2.6 km/s, 4.7 ps, 6.9%; branch 2 at q = (1/9, 0, 0), ×6, 22 cm⁻¹, 2.8 km/s, 3.5 ps, 6.1%; branch 2 at q = (1/9, 0, 1/7), ×6, 33 cm⁻¹, 3.2 km/s, 1.9 ps, 3.6%; branch 2 at q = (0, 1/9, 1/7), ×6, 33 cm⁻¹, 3.2 km/s, 1.8 ps, 3.3%; branch 2 at q = (1/9, 1/9, 0), ×6, 39 cm⁻¹, 2.8 km/s, 1.8 ps, 2.2%; branch 1 at q = (0, 1/9, 1/7), ×6, 26 cm⁻¹, 2.6 km/s, 1.5 ps, 1.8%; branch 5 at q = (0, 1/9, 2/7), ×6, 75 cm⁻¹, 3.9 km/s, 0.67 ps, 1.4%. The modes nearest Γ also stand for the longer waves that the mesh misses, so their shares, and those of the lowest frequencies, depend on the mesh. The four-phonon rates are sampled at random, so the lifetime and share of a mode that is scattered mostly that way can be far off.", "It would be 93% higher without four-phonon scattering, the same with one isotope of each element, and the same by relaxation times. Tunnelling between modes gives 71% of it, or 0.47 W/(m K), which is left out of the shares of the heat above. Our own correction for the longest sound waves, which phono3py's mesh samples poorly, gives 4% of the conductivity. In grains of 100 nm, whose walls scatter every phonon, it is 0.65 W/(m K), or 98% as much. That includes 0.47 W/(m K) of tunnelling, which was calculated again with the walls' scattering added to the modes' widths. Of the heat in those grains, tunnelling aside, half is carried below 74 cm⁻¹ and nine tenths below 224, and the lowest three branches carry 44%. With tunnelling, the conductivity within such a grain is 0.62 W/(m K) along a, 0.62 along b and 0.71 along c. Tunnelling isn't calculated again for the mean values without four-phonon scattering and with one isotope of each element, but is held at 0.47 W/(m K).", "By the fitted force constants, the lowest optical mode at Γ is 53 cm⁻¹, moving the atoms mostly perpendicular to c, with 49% of its kinetic energy on O (30% on O1 and 19% on O2) and 48% on K (48% on K1); and the lowest mode of the waves that double the cell, at A, is 7 cm⁻¹, with 55% of its kinetic energy on O (38% on O2 and 17% on O1) and 44% on K (40% on K1). Under 40 cm⁻¹ the fit can be off by tens of cm⁻¹, and can hide a weak instability. A mode can be low because its atoms are heavy, so these shares needn't show which atom is held most loosely.", "At 300 K its phonons are strongly damped. Heat then also shifts their frequencies, which is left out, and can change the value by a third or more. The widths and the four-phonon share may be too high, and the conductivity too low, since the crystal has stiff bonds, with phonons up to 1243 cm⁻¹, and where such bonds swing, as in a molecular ion, this method can overstate four-phonon scattering.", "In its harmonic spectrum, by frozen waves, a mode at Γ or on the zone's boundary is too soft, beside the calculation's noise, to be sure of its frequency or that it's real."]}, "run_times": {"this_property": ["Drawing of randomly displaced supercells: 2 s on 4 vCPUs (AMD EPYC).", "r²SCAN single point, 72 runs: from 7 s (42 atoms, 12 k-points) to 16 s (70 atoms, 6 k-points) on 16 vCPUs (AMD EPYC), summing to 12 min.", "r²SCAN single point, 18 runs: from 14 s (42 atoms, 6 k-points) to 19 s (70 atoms, 3 k-points) on 4 vCPUs (AMD EPYC), summing to 4.9 min.", "r²SCAN DFPT permittivity and Born charges with their ground state (14 atoms, 4×4×4 k-mesh, further k-points of its own for the field's response): 9 s on 16 vCPUs (AMD EPYC).", "phono3py and FourPhonon, phonon Boltzmann transport with three-phonon scattering and randomly sampled four-phonon processes, after a fit of force constants to given forces (14 atoms, 567 three-phonon q-points): 4.9 min on 16 vCPUs (AMD EPYC).", "Together these used 4.8 vCPU-hours."]}}